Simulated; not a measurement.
{"material": "amorphous Al₀.₆Si₀.₄O₀.₃₈N₀.₈₈ on GaSb", "family": "amorphous insulators on silicon, germanium and other cubic channels", "design": {"channel": "GaSb", "host": "Al", "guest": "Si", "share": 0.4, "nitrogen": 0.7}, "what": "one cell of amorphous Al₀.₆Si₀.₄O₀.₃₈N₀.₈₈", "formula": "Al35N51O22Si23", "method": "Quenched from the melt with the learned potential PET-MAD, which also gave the vibrations, and relaxed with its cell in r²SCAN (our DFT code). The gap with vibrations is from one snapshot, so its difference from the gap at rest is noisy. A gap is at Γ. It passes over one filled level for every 20 anions, and up to as many empty ones that are spread over fewer than ten atoms. The optical permittivity is from r²SCAN in VASP.", "check_against_measurements": {"summary": "This method failed its check, against internal photoemission from one group on 12 channels and photoemission from seven groups on silicon. Between channels, a change in the insulator's conduction edge over the channel's valence edge was 0.68 eV off (root mean square), where 0.5 was allowed and predicting no change gives 0.70. A change of insulator was 0.69 eV off for electrons, against 0.64, and 0.87 for holes, against 0.92. Without silica, both were about twice as far off as predicting no change. Against internal photoemission, the conduction edges of insulators other than silica lay 0.5 eV too low on silicon, on average, and 0.5 eV too high on germanium. Barriers for holes were 0.7 eV too high on average, and Al₂O₃'s and HfO₂'s on silicon 0.9 to 2.3 eV too high. Nine of the alloy channels weren't compared, SiGe among them. The channel's gap, which the barrier for electrons subtracts, is unchecked, as are the density, the permittivity and the bonds.", "properties": {}}, "caveats": ["By our own rule, a cell is partly crystallised if its cations' strongest Bragg peak is over half a perfect crystal's. Glassy ones have 0.15 to 0.4 of it, and some lie between.", "The hybrid's gaps of these glasses can miss those of real films by about 2 eV either way. Silica's is 9.9 eV against a measured 8.9 (Afanas'ev and Stesmans, 2000)."], "quench_ps": 13.8, "partly_crystallised": false, "density_g_cm3": 2.827, "optical_permittivity_zz": 3.552, "gap_ev": {"r2scan": 3.016, "hse06": 3.878, "dielectric_dependent_pbe0": 4.889, "dielectric_dependent_pbe0_with_vibrations": 4.564}, "cations": {"Al": {"anions_around": 4.057, "median_bond_angstrom": 1.874}, "Si": {"anions_around": 3.957, "median_bond_angstrom": 1.72}}, "largest_force_left_ev_angstrom": 0.044, "structure_from_learned_potential": {"lattice_angstrom": [[11.619, 0.0, 0.0], [0.0, 11.619, 0.0], [0.0, 0.0, 11.619]], "sites_fractional": [["Al", 0.3192, 0.9628, 0.2078], ["Al", 0.5035, 0.5491, 0.1877], ["Al", 0.7405, 0.7475, 0.5671], ["N", 0.918, 0.3667, 0.4045], ["N", 0.9579, 0.955, 0.6588], ["Al", 0.729, 0.1989, 0.6863], ["Al", 0.1297, 0.8773, 0.2957], ["Al", 0.0456, 0.8185, 0.6882], ["Si", 0.1325, 0.2079, 0.6077], ["N", 0.2767, 0.915, 0.7377], ["O", 0.1288, 0.7853, 0.5672], ["Al", 0.1298, 0.64, 0.5938], ["N", 0.886, 0.7891, 0.4949], ["N", 0.4314, 0.1035, 0.6993], ["O", 0.7435, 0.8986, 0.6189], ["N", 0.6212, 0.7046, 0.4831], ["N", 0.1315, 0.3529, 0.6088], ["N", 0.2853, 0.8373, 0.2956], ["Si", 0.5855, 0.3025, 0.2365], ["O", 0.7008, 0.3942, 0.4902], ["Al", 0.9629, 0.6676, 0.4089], ["O", 0.6217, 0.5035, 0.817], ["Si", 0.6357, 0.8812, 0.2323], ["N", 0.9986, 0.1647, 0.5508], ["N", 0.0391, 0.1889, 0.3121], ["Al", 0.8772, 0.861, 0.3429], ["Si", 0.3266, 0.6936, 0.2816], ["N", 0.8247, 0.6366, 0.1079], ["N", 0.4123, 0.677, 0.1619], ["Si", 0.2038, 0.3073, 0.0052], ["N", 0.2455, 0.554, 0.6554], ["Si", 0.6369, 0.4562, 0.955], ["O", 0.325, 0.2916, 0.9376], ["Al", 0.8039, 0.3083, 0.0782], ["O", 0.8456, 0.5845, 0.8514], ["Si", 0.6841, 0.6534, 0.1188], ["Si", 0.3924, 0.9646, 0.6581], ["Si", 0.2874, 0.8396, 0.8651], ["N", 0.8771, 0.1718, 0.7719], ["O", 0.5607, 0.3444, 0.9649], ["Al", 0.7058, 0.636, 0.8029], ["Al", 0.5568, 0.0718, 0.1046], ["N", 0.8053, 0.9614, 0.9023], ["N", 0.6614, 0.7779, 0.8294], ["Si", 0.1543, 0.051, 0.0409], ["Al", 0.4073, 0.9917, 0.9583], ["N", 0.2841, 0.436, 0.442], ["O", 0.0991, 0.4182, 0.2742], ["N", 0.0404, 0.6225, 0.0253], ["Al", 0.4703, 0.7942, 0.0696], ["Al", 0.7446, 0.1124, 0.3963], ["Al", 0.7537, 0.9004, 0.0463], ["N", 0.1949, 0.1857, 0.0905], ["Al", 0.4873, 0.6342, 0.5308], ["Si", 0.6995, 0.6754, 0.3652], ["Al", 0.0233, 0.1973, 0.8684], ["N", 0.3945, 0.6838, 0.4133], ["Al", 0.0887, 0.6877, 0.8735], ["O", 0.3596, 0.3505, 0.6677], ["N", 0.4962, 0.4779, 0.5412], ["Al", 0.4468, 0.1692, 0.3266], ["N", 0.0667, 0.8502, 0.8475], ["N", 0.0753, 0.5582, 0.4638], ["Al", 0.8847, 0.5509, 0.9945], ["N", 0.6327, 0.7942, 0.1002], ["N", 0.2463, 0.1538, 0.5422], ["Al", 0.0158, 0.4127, 0.5233], ["N", 0.7408, 0.8066, 0.3025], ["Al", 0.9591, 0.9258, 0.9373], ["Al", 0.1497, 0.5456, 0.1239], ["N", 0.1038, 0.1351, 0.7405], ["Al", 0.4503, 0.2536, 0.007], ["Al", 0.158, 0.9986, 0.8154], ["N", 0.6274, 0.1992, 0.3416], ["N", 0.3641, 0.9537, 0.5124], ["N", 0.2496, 0.9769, 0.9471], ["Si", 0.8173, 0.4574, 0.4597], ["N", 0.4955, 0.4161, 0.2869], ["N", 0.5968, 0.5583, 0.049], ["N", 0.1544, 0.9814, 0.1704], ["N", 0.6716, 0.0805, 0.78], ["Al", 0.4129, 0.843, 0.4091], ["O", 0.7226, 0.1634, 0.5393], ["N", 0.455, 0.2618, 0.4632], ["O", 0.9056, 0.858, 0.0663], ["N", 0.0366, 0.0631, 0.9511], ["N", 0.2123, 0.601, 0.2591], ["O", 0.696, 0.3455, 0.1717], ["Si", 0.321, 0.6347, 0.7427], ["Al", 0.5199, 0.42, 0.6864], ["N", 0.5905, 0.2773, 0.7099], ["N", 0.2485, 0.6953, 0.8527], ["Si", 0.5375, 0.1479, 0.7879], ["Si", 0.2602, 0.4249, 0.5936], ["Si", 0.8695, 0.9216, 0.5514], ["O", 0.6332, 0.6162, 0.2528], ["N", 0.0285, 0.6539, 0.7224], ["O", 0.7818, 0.426, 0.9791], ["Si", 0.2572, 0.0375, 0.4533], ["Si", 0.4331, 0.4098, 0.4262], ["O", 0.768, 0.6394, 0.6643], ["O", 0.8914, 0.4655, 0.5971], ["N", 0.3119, 0.0882, 0.3173], ["O", 0.0877, 0.3166, 0.9236], ["N", 0.689, 0.0012, 0.1604], ["Si", 0.9879, 0.3254, 0.2835], ["N", 0.9999, 0.775, 0.2824], ["Si", 0.0118, 0.0939, 0.4205], ["Si", 0.1768, 0.5048, 0.362], ["N", 0.5033, 0.1168, 0.9363], ["Al", 0.8986, 0.5754, 0.7063], ["Al", 0.6151, 0.2727, 0.4896], ["O", 0.7864, 0.1881, 0.9873], ["N", 0.4411, 0.9581, 0.1093], ["Si", 0.9717, 0.0967, 0.6782], ["N", 0.492, 0.209, 0.164], ["N", 0.8716, 0.0118, 0.4179], ["Al", 0.5125, 0.7808, 0.7885], ["O", 0.5124, 0.8958, 0.6902], ["Al", 0.1692, 0.1337, 0.2388], ["Al", 0.9511, 0.7266, 0.1315], ["Al", 0.7014, 0.9173, 0.7727], ["N", 0.4548, 0.6596, 0.702], ["N", 0.118, 0.9917, 0.4132], ["Al", 0.3827, 0.2113, 0.5982], ["N", 0.8192, 0.5901, 0.3975], ["N", 0.4279, 0.8334, 0.9147], ["O", 0.9284, 0.3313, 0.1571], ["O", 0.5281, 0.9021, 0.3202], ["O", 0.2163, 0.4293, 0.0693], ["Si", 0.7854, 0.1041, 0.8781]]}, "structure_after_r2scan": {"lattice_angstrom": [[11.762, 0.006, -0.063], [0.006, 11.675, 0.092], [-0.063, 0.092, 11.365]], "sites_fractional": [["Al", 0.3168, 0.9652, 0.207], ["Al", 0.5049, 0.5522, 0.1881], ["Al", 0.7381, 0.7525, 0.5742], ["N", 0.9209, 0.3686, 0.4027], ["N", 0.955, 0.9561, 0.6581], ["Al", 0.7339, 0.2007, 0.6869], ["Al", 0.1301, 0.8768, 0.2986], ["Al", 0.0355, 0.8141, 0.6842], ["Si", 0.1333, 0.2066, 0.6078], ["N", 0.282, 0.916, 0.7357], ["O", 0.1258, 0.7817, 0.5681], ["Al", 0.1292, 0.6373, 0.5992], ["N", 0.885, 0.7908, 0.5003], ["N", 0.435, 0.1058, 0.6962], ["O", 0.7403, 0.9065, 0.6124], ["N", 0.6227, 0.7042, 0.4867], ["N", 0.134, 0.351, 0.6107], ["N", 0.2849, 0.8377, 0.2952], ["Si", 0.5826, 0.3027, 0.2377], ["O", 0.703, 0.3903, 0.4863], ["Al", 0.9614, 0.6686, 0.4144], ["O", 0.62, 0.5032, 0.8114], ["Si", 0.6373, 0.8802, 0.2359], ["N", 0.0007, 0.1662, 0.5475], ["N", 0.0421, 0.1936, 0.3068], ["Al", 0.8787, 0.8614, 0.3414], ["Si", 0.327, 0.6947, 0.2816], ["N", 0.8233, 0.6353, 0.1102], ["N", 0.4146, 0.6793, 0.163], ["Si", 0.2046, 0.3066, 0.999], ["N", 0.2452, 0.5521, 0.6619], ["Si", 0.6347, 0.4567, 0.9546], ["O", 0.3254, 0.2955, 0.9325], ["Al", 0.8004, 0.306, 0.0781], ["O", 0.8448, 0.58, 0.8538], ["Si", 0.6845, 0.6544, 0.1181], ["Si", 0.3963, 0.9684, 0.6577], ["Si", 0.2933, 0.8396, 0.8651], ["N", 0.8785, 0.1701, 0.7726], ["O", 0.557, 0.3469, 0.9614], ["Al", 0.7085, 0.6328, 0.7994], ["Al", 0.5553, 0.0729, 0.1063], ["N", 0.8033, 0.9578, 0.9008], ["N", 0.6638, 0.7752, 0.8168], ["Si", 0.1534, 0.0476, 0.0383], ["Al", 0.4051, 0.9949, 0.9566], ["N", 0.2842, 0.4383, 0.4433], ["O", 0.0954, 0.4287, 0.2677], ["N", 0.0373, 0.6185, 0.0296], ["Al", 0.4719, 0.7985, 0.0735], ["Al", 0.743, 0.1129, 0.3935], ["Al", 0.7545, 0.9014, 0.0494], ["N", 0.1963, 0.1824, 0.0829], ["Al", 0.489, 0.6349, 0.533], ["Si", 0.7021, 0.6746, 0.3694], ["Al", 0.0238, 0.1923, 0.869], ["N", 0.3929, 0.6856, 0.4173], ["Al", 0.0895, 0.6874, 0.8771], ["O", 0.3614, 0.3501, 0.6709], ["N", 0.4976, 0.4793, 0.5421], ["Al", 0.4466, 0.1692, 0.3279], ["N", 0.0622, 0.848, 0.8446], ["N", 0.0753, 0.5576, 0.4667], ["Al", 0.8838, 0.5467, 0.0], ["N", 0.6338, 0.7957, 0.0992], ["N", 0.2462, 0.1542, 0.5428], ["Al", 0.0168, 0.4113, 0.5259], ["N", 0.743, 0.8058, 0.3052], ["Al", 0.9565, 0.9222, 0.9361], ["Al", 0.1432, 0.5349, 0.1305], ["N", 0.1034, 0.1296, 0.7404], ["Al", 0.4491, 0.2549, 0.0043], ["Al", 0.1563, 0.99, 0.8101], ["N", 0.6207, 0.1965, 0.3456], ["N", 0.3671, 0.9567, 0.5099], ["N", 0.2482, 0.972, 0.9465], ["Si", 0.8185, 0.4545, 0.459], ["N", 0.4955, 0.4183, 0.2845], ["N", 0.5975, 0.5596, 0.0478], ["N", 0.1538, 0.9824, 0.1721], ["N", 0.6722, 0.0832, 0.7806], ["Al", 0.413, 0.8433, 0.409], ["O", 0.7291, 0.1631, 0.5394], ["N", 0.4535, 0.2647, 0.4628], ["O", 0.9044, 0.8559, 0.0696], ["N", 0.0332, 0.0578, 0.9527], ["N", 0.2141, 0.603, 0.2582], ["O", 0.6961, 0.3397, 0.1755], ["Si", 0.3207, 0.6356, 0.7466], ["Al", 0.5255, 0.4196, 0.6881], ["N", 0.5949, 0.2772, 0.7031], ["N", 0.2487, 0.6982, 0.8562], ["Si", 0.5405, 0.1501, 0.7854], ["Si", 0.2607, 0.4246, 0.5983], ["Si", 0.8668, 0.925, 0.549], ["O", 0.6342, 0.6175, 0.2551], ["N", 0.0278, 0.6503, 0.7254], ["O", 0.7758, 0.4241, 0.9789], ["Si", 0.2579, 0.0398, 0.4527], ["Si", 0.4329, 0.4118, 0.4263], ["O", 0.7739, 0.6357, 0.6611], ["O", 0.8928, 0.4586, 0.6009], ["N", 0.3114, 0.0912, 0.315], ["O", 0.0893, 0.3137, 0.9149], ["N", 0.6876, 0.0014, 0.1624], ["Si", 0.9889, 0.3296, 0.2798], ["N", 0.0007, 0.7749, 0.2861], ["Si", 0.0131, 0.0955, 0.4164], ["Si", 0.1771, 0.5096, 0.3648], ["N", 0.5028, 0.1185, 0.9353], ["Al", 0.9002, 0.5703, 0.7086], ["Al", 0.6137, 0.2709, 0.4959], ["O", 0.7858, 0.1849, 0.9894], ["N", 0.4398, 0.9601, 0.111], ["Si", 0.9714, 0.0965, 0.6765], ["N", 0.4898, 0.2105, 0.1633], ["N", 0.8734, 0.014, 0.4125], ["Al", 0.514, 0.7806, 0.788], ["O", 0.5177, 0.9026, 0.694], ["Al", 0.1698, 0.1346, 0.2358], ["Al", 0.95, 0.7229, 0.1339], ["Al", 0.6909, 0.9214, 0.7661], ["N", 0.45, 0.6652, 0.7025], ["N", 0.1193, 0.9946, 0.4136], ["Al", 0.3801, 0.2146, 0.5971], ["N", 0.821, 0.5896, 0.4003], ["N", 0.4318, 0.8362, 0.9151], ["O", 0.9274, 0.3379, 0.1508], ["O", 0.5307, 0.8975, 0.3233], ["O", 0.213, 0.4265, 0.0658], ["Si", 0.7871, 0.1006, 0.8794]]}, "run_times": ["r²SCAN and HSE06 on the channel's crystal in our DFT code (8 atoms): 64 s on 16 vCPUs (AMD EPYC).", "melt, quench and vibrations of the glass with PET-MAD, 6 runs (131 atoms): 1,250 to 4,583 s each on 4 vCPUs (AMD EPYC, Intel Xeon).", "r²SCAN relaxation of the glass in our DFT code, 6 runs (131 atoms): 103 to 404 s each on 16 vCPUs (AMD EPYC, Intel Xeon).", "levels of the glass in our DFT code, once with HSE06 and twice with dielectric-dependent PBE0, 6 runs (131 atoms): 139 to 274 s each on 16 vCPUs (AMD EPYC).", "melt and quench of the insulator on the channel with PET-MAD, 10 runs (300 atoms): 1,327 to 4,661 s each on 16 vCPUs (AMD EPYC).", "r²SCAN relaxation of the stack in our DFT code, 10 runs (300 atoms): 220 to 861 s each on 16 vCPUs (AMD EPYC, Intel Xeon)."]}